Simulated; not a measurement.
{"material": "amorphous Zn₀.₇Ti₀.₃O₁.₃ on GaN", "family": "amorphous insulators on GaN and silicon carbide", "design": {"channel": "GaN", "host": "Zn", "guest": "Ti", "share": 0.3, "nitrogen": 0}, "what": "one periodic stack of amorphous Zn₀.₇Ti₀.₃O₁.₃ and GaN(0001), with two interfaces", "formula": "Ga120Ti17Zn40H18N120O83", "method": "Quenched from the melt with the learned potential PET-MAD, and partly relaxed in r²SCAN with the channel's inner planes held. The barriers use this stack's line-up, HSE06 edges for the channel, and dielectric-dependent PBE0 edges for the vibrating glass. The channel is two mirrored halves, whose backs are capped with hydrogen and face each other across a gap.", "check_against_measurements": {"summary": "Barriers for holes were compared with 18 photoemission values from three groups, mostly of simple oxides on GaN. A change of insulator within one group's values was 0.63 eV off, against 1.03 eV for predicting no change, but among the metal oxides alone it was hardly better than predicting no change. Barriers for electrons failed the same check (1.6 eV off, no better than no change), and oxynitrides, the interface's own dipole and the other properties are unchecked.", "properties": {"barrier for holes": {"bar": "missed, with an error in a change of 0.63 eV, where 0.5 was allowed and predicting no change gives 1.03", "least_change_taken_as_resolved": "0.65 eV"}}, "failed": {"barrier for electrons": "an error in a change of 1.63 eV, against a bar of 0.50 and 1.60 for predicting no change"}}, "known_limit": "Against 12 measured cases on GaN and SiC, ten of this method's conduction edges were within about 0.8 eV, as often high as low. MgO's was about 3 eV too low, and that of an oxide of Al and Ti 1.5 eV too high. So a change in the barrier for electrons between insulators was no better than predicting none.", "caveats": ["By our own rule, a cell is partly crystallised if its cations' strongest Bragg peak is over half a perfect crystal's. Glassy ones have 0.15 to 0.4 of it, and some lie between.", "The hybrid's gaps of these glasses can miss those of real films by about 2 eV either way. Silica's is 9.9 eV against a measured 8.9 (Afanas'ev and Stesmans, 2000), and MgO's barriers on GaN are 2.3 eV for holes and 0.1 for electrons, against a measured 1.2 and 2.8 (Supardan and colleagues, 2019)."], "against_photoemission": "This very pair wasn't compared. In the check's ZnO on GaN, the barrier for holes is 0.71 eV below one group's measured value. This design may miss by another amount.", "quench_ps": 14.4, "partly_crystallised": false, "strongest_bragg_peak_of_the_cations": 0.272, "barriers_ev": {"electrons": 0.551, "holes": 0.723}, "r2scan_gap_at_one_k_point_ev": 2.102, "largest_force_left_ev_angstrom": 0.079, "structure_from_learned_potential": {"lattice_angstrom": [[9.567, 5.524, 0.0], [-9.567, 5.524, 0.0], [0.0, 0.0, 48.741]], "sites_fractional": [["Ga", 0.0009, 0.4966, 0.5766], ["Ga", 0.1631, 0.8272, 0.5746], ["Ga", 0.0012, 0.9951, 0.5748], ["Ga", 0.1693, 0.3321, 0.575], ["Ga", 0.3309, 0.6609, 0.5753], ["Ga", 0.3333, 0.1639, 0.5771], ["Ga", 0.5004, 0.5007, 0.575], ["Ga", 0.6689, 0.8324, 0.5767], ["Ga", 0.4998, 0.9974, 0.5756], ["Ga", 0.6654, 0.3338, 0.5743], ["Ga", 0.8319, 0.6666, 0.5747], ["Ga", 0.835, 0.165, 0.5736], ["N", 0.1658, 0.6623, 0.5623], ["N", 0.3326, 0.9969, 0.5631], ["N", 0.1674, 0.1635, 0.5628], ["N", 0.3338, 0.4981, 0.5616], ["N", 0.5006, 0.8307, 0.5634], ["N", 0.4969, 0.3314, 0.5626], ["N", 0.666, 0.6671, 0.562], ["N", 0.8342, 0.9963, 0.5623], ["N", 0.6653, 0.1648, 0.5622], ["N", 0.8351, 0.4998, 0.5627], ["N", 0.9995, 0.8299, 0.5613], ["N", 0.0022, 0.3324, 0.5622], ["Ga", 0.1664, 0.6658, 0.5224], ["Ga", 0.3333, 1.0, 0.5227], ["Ga", 0.1671, 0.1663, 0.5226], ["Ga", 0.3335, 0.4999, 0.5221], ["Ga", 0.5003, 0.8329, 0.5228], ["Ga", 0.499, 0.3329, 0.5225], ["Ga", 0.6665, 0.667, 0.5223], ["Ga", 0.8332, 0.9988, 0.5223], ["Ga", 0.6662, 0.1663, 0.5222], ["Ga", 0.8342, 0.5003, 0.5225], ["Ga", 0.9999, 0.8329, 0.5219], ["Ga", 0.0008, 0.3339, 0.5223], ["N", 0.0, 0.5, 0.5092], ["N", 0.1667, 0.8333, 0.5092], ["N", 0.0, 0.0, 0.5092], ["N", 0.1667, 0.3333, 0.5092], ["N", 0.3333, 0.6667, 0.5092], ["N", 0.3333, 0.1667, 0.5092], ["N", 0.5, 0.5, 0.5092], ["N", 0.6667, 0.8333, 0.5092], ["N", 0.5, 0.0, 0.5092], ["N", 0.6667, 0.3333, 0.5092], ["N", 0.8333, 0.6667, 0.5092], ["N", 0.8333, 0.1667, 0.5092], ["Ga", 0.0, 0.5, 0.4691], ["Ga", 0.1667, 0.8333, 0.4691], ["Ga", 0.0, 0.0, 0.4691], ["Ga", 0.1667, 0.3333, 0.4691], ["Ga", 0.3333, 0.6667, 0.4691], ["Ga", 0.3333, 0.1667, 0.4691], ["Ga", 0.5, 0.5, 0.4691], ["Ga", 0.6667, 0.8333, 0.4691], ["Ga", 0.5, 0.0, 0.4691], ["Ga", 0.6667, 0.3333, 0.4691], ["Ga", 0.8333, 0.6667, 0.4691], ["Ga", 0.8333, 0.1667, 0.4691], ["N", 0.1667, 0.6667, 0.4559], ["N", 0.3333, 1.0, 0.4559], ["N", 0.1667, 0.1667, 0.4559], ["N", 0.3333, 0.5, 0.4559], ["N", 0.5, 0.8333, 0.4559], ["N", 0.5, 0.3333, 0.4559], ["N", 0.6667, 0.6667, 0.4559], ["N", 0.8333, 1.0, 0.4559], ["N", 0.6667, 0.1667, 0.4559], ["N", 0.8333, 0.5, 0.4559], ["N", 0.0, 0.8333, 0.4559], ["N", 1.0, 0.3333, 0.4559], ["Ga", 0.1667, 0.6667, 0.4158], ["Ga", 0.3333, 1.0, 0.4158], ["Ga", 0.1667, 0.1667, 0.4158], ["Ga", 0.3333, 0.5, 0.4158], ["Ga", 0.5, 0.8333, 0.4158], ["Ga", 0.5, 0.3333, 0.4158], ["Ga", 0.6667, 0.6667, 0.4158], ["Ga", 0.8333, 1.0, 0.4158], ["Ga", 0.6667, 0.1667, 0.4158], ["Ga", 0.8333, 0.5, 0.4158], ["Ga", 0.0, 0.8333, 0.4158], ["Ga", 1.0, 0.3333, 0.4158], ["N", 0.0, 0.5, 0.4027], ["N", 0.1667, 0.8333, 0.4027], ["N", 0.0, 0.0, 0.4027], ["N", 0.1667, 0.3333, 0.4027], ["N", 0.3333, 0.6667, 0.4027], ["N", 0.3333, 0.1667, 0.4027], ["N", 0.5, 0.5, 0.4027], ["N", 0.6667, 0.8333, 0.4027], ["N", 0.5, 0.0, 0.4027], ["N", 0.6667, 0.3333, 0.4027], ["N", 0.8333, 0.6667, 0.4027], ["N", 0.8333, 0.1667, 0.4027], ["Ga", 0.0, 0.5, 0.3625], ["Ga", 0.1667, 0.8333, 0.3625], ["Ga", 0.0, 0.0, 0.3625], ["Ga", 0.1667, 0.3333, 0.3625], ["Ga", 0.3333, 0.6667, 0.3625], ["Ga", 0.3333, 0.1667, 0.3625], ["Ga", 0.5, 0.5, 0.3625], ["Ga", 0.6667, 0.8333, 0.3625], ["Ga", 0.5, 0.0, 0.3625], ["Ga", 0.6667, 0.3333, 0.3625], ["Ga", 0.8333, 0.6667, 0.3625], ["Ga", 0.8333, 0.1667, 0.3625], ["N", 0.1667, 0.6667, 0.3494], ["N", 0.3333, 1.0, 0.3494], ["N", 0.1667, 0.1667, 0.3494], ["N", 0.3333, 0.5, 0.3494], ["N", 0.5, 0.8333, 0.3494], ["N", 0.5, 0.3333, 0.3494], ["N", 0.6667, 0.6667, 0.3494], ["N", 0.8333, 1.0, 0.3494], ["N", 0.6667, 0.1667, 0.3494], ["N", 0.8333, 0.5, 0.3494], ["N", 0.0, 0.8333, 0.3494], ["N", 1.0, 0.3333, 0.3494], ["H", 0.3333, 1.0, 0.3284], ["H", 0.1667, 0.1667, 0.3284], ["H", 0.3333, 0.5, 0.3284], ["H", 0.5, 0.8333, 0.3284], ["H", 0.6667, 0.6667, 0.3284], ["H", 0.6667, 0.1667, 0.3284], ["H", 0.8333, 0.5, 0.3284], ["H", 0.0, 0.8333, 0.3284], ["H", 1.0, 0.3333, 0.3284], ["Ga", 0.0105, 0.506, 0.9969], ["Ga", 0.1739, 0.8351, 0.9973], ["Ga", 0.0056, 0.0031, 0.9992], ["Ga", 0.1704, 0.3352, 0.0005], ["Ga", 0.3399, 0.669, 0.0006], ["Ga", 0.3387, 0.1688, 0.999], ["Ga", 0.5014, 0.5007, 0.001], ["Ga", 0.6697, 0.835, 0.0019], ["Ga", 0.5061, 0.0045, 0.999], ["Ga", 0.6737, 0.3413, 0.0014], ["Ga", 0.8417, 0.6722, 0.0021], ["Ga", 0.8394, 0.1727, 0.0008], ["N", 0.174, 0.6701, 0.0128], ["N", 0.3388, 0.0017, 0.0121], ["N", 0.172, 0.1677, 0.0127], ["N", 0.3358, 0.5009, 0.0135], ["N", 0.5046, 0.8388, 0.0132], ["N", 0.5035, 0.3363, 0.0136], ["N", 0.6702, 0.6682, 0.0137], ["N", 0.8376, 0.0026, 0.013], ["N", 0.6716, 0.1713, 0.0129], ["N", 0.8428, 0.5045, 0.013], ["N", 0.0094, 0.8401, 0.0128], ["N", 0.0047, 0.3388, 0.013], ["Ga", 0.167, 0.6671, 0.0526], ["Ga", 0.3336, 0.9996, 0.0524], ["Ga", 0.1676, 0.1665, 0.0529], ["Ga", 0.3334, 0.5001, 0.0535], ["Ga", 0.5001, 0.8343, 0.0534], ["Ga", 0.4999, 0.3332, 0.0534], ["Ga", 0.667, 0.6665, 0.0537], ["Ga", 0.8345, 0.0006, 0.0533], ["Ga", 0.667, 0.1668, 0.0532], ["Ga", 0.8355, 0.5004, 0.0531], ["Ga", 0.0026, 0.8351, 0.0529], ["Ga", 0.0008, 0.3352, 0.0529], ["N", 0.0, 0.5, 0.0664], ["N", 0.1667, 0.8333, 0.0664], ["N", 0.0, 0.0, 0.0664], ["N", 0.1667, 0.3333, 0.0664], ["N", 0.3333, 0.6667, 0.0664], ["N", 0.3333, 0.1667, 0.0664], ["N", 0.5, 0.5, 0.0664], ["N", 0.6667, 0.8333, 0.0664], ["N", 0.5, 0.0, 0.0664], ["N", 0.6667, 0.3333, 0.0664], ["N", 0.8333, 0.6667, 0.0664], ["N", 0.8333, 0.1667, 0.0664], ["Ga", 0.0, 0.5, 0.1066], ["Ga", 0.1667, 0.8333, 0.1066], ["Ga", 0.0, 0.0, 0.1066], ["Ga", 0.1667, 0.3333, 0.1066], ["Ga", 0.3333, 0.6667, 0.1066], ["Ga", 0.3333, 0.1667, 0.1066], ["Ga", 0.5, 0.5, 0.1066], ["Ga", 0.6667, 0.8333, 0.1066], ["Ga", 0.5, 0.0, 0.1066], ["Ga", 0.6667, 0.3333, 0.1066], ["Ga", 0.8333, 0.6667, 0.1066], ["Ga", 0.8333, 0.1667, 0.1066], ["N", 0.1667, 0.6667, 0.1197], ["N", 0.3333, 1.0, 0.1197], ["N", 0.1667, 0.1667, 0.1197], ["N", 0.3333, 0.5, 0.1197], ["N", 0.5, 0.8333, 0.1197], ["N", 0.5, 0.3333, 0.1197], ["N", 0.6667, 0.6667, 0.1197], ["N", 0.8333, 1.0, 0.1197], ["N", 0.6667, 0.1667, 0.1197], ["N", 0.8333, 0.5, 0.1197], ["N", 0.0, 0.8333, 0.1197], ["N", 1.0, 0.3333, 0.1197], ["Ga", 0.1667, 0.6667, 0.1599], ["Ga", 0.3333, 1.0, 0.1599], ["Ga", 0.1667, 0.1667, 0.1599], ["Ga", 0.3333, 0.5, 0.1599], ["Ga", 0.5, 0.8333, 0.1599], ["Ga", 0.5, 0.3333, 0.1599], ["Ga", 0.6667, 0.6667, 0.1599], ["Ga", 0.8333, 1.0, 0.1599], ["Ga", 0.6667, 0.1667, 0.1599], ["Ga", 0.8333, 0.5, 0.1599], ["Ga", 0.0, 0.8333, 0.1599], ["Ga", 1.0, 0.3333, 0.1599], ["N", 0.0, 0.5, 0.173], ["N", 0.1667, 0.8333, 0.173], ["N", 0.0, 0.0, 0.173], ["N", 0.1667, 0.3333, 0.173], ["N", 0.3333, 0.6667, 0.173], ["N", 0.3333, 0.1667, 0.173], ["N", 0.5, 0.5, 0.173], ["N", 0.6667, 0.8333, 0.173], ["N", 0.5, 0.0, 0.173], ["N", 0.6667, 0.3333, 0.173], ["N", 0.8333, 0.6667, 0.173], ["N", 0.8333, 0.1667, 0.173], ["Ga", 0.0, 0.5, 0.2131], ["Ga", 0.1667, 0.8333, 0.2131], ["Ga", 0.0, 0.0, 0.2131], ["Ga", 0.1667, 0.3333, 0.2131], ["Ga", 0.3333, 0.6667, 0.2131], ["Ga", 0.3333, 0.1667, 0.2131], ["Ga", 0.5, 0.5, 0.2131], ["Ga", 0.6667, 0.8333, 0.2131], ["Ga", 0.5, 0.0, 0.2131], ["Ga", 0.6667, 0.3333, 0.2131], ["Ga", 0.8333, 0.6667, 0.2131], ["Ga", 0.8333, 0.1667, 0.2131], ["N", 0.1667, 0.6667, 0.2263], ["N", 0.3333, 1.0, 0.2263], ["N", 0.1667, 0.1667, 0.2263], ["N", 0.3333, 0.5, 0.2263], ["N", 0.5, 0.8333, 0.2263], ["N", 0.5, 0.3333, 0.2263], ["N", 0.6667, 0.6667, 0.2263], ["N", 0.8333, 1.0, 0.2263], ["N", 0.6667, 0.1667, 0.2263], ["N", 0.8333, 0.5, 0.2263], ["N", 0.0, 0.8333, 0.2263], ["N", 1.0, 0.3333, 0.2263], ["H", 0.3333, 1.0, 0.2472], ["H", 0.1667, 0.1667, 0.2472], ["H", 0.3333, 0.5, 0.2472], ["H", 0.5, 0.8333, 0.2472], ["H", 0.6667, 0.6667, 0.2472], ["H", 0.6667, 0.1667, 0.2472], ["H", 0.8333, 0.5, 0.2472], ["H", 0.0, 0.8333, 0.2472], ["H", 1.0, 0.3333, 0.2472], ["Zn", 0.8304, 0.4847, 0.6328], ["O", 0.0011, 0.9777, 0.6129], ["Zn", 0.2248, 0.6842, 0.9441], ["O", 0.9951, 0.1551, 0.6534], ["O", 0.1424, 0.8785, 0.8684], ["Zn", 0.7953, 0.6706, 0.8928], ["O", 0.3757, 0.4949, 0.7666], ["O", 0.3721, 0.672, 0.9626], ["Zn", 0.2068, 0.4492, 0.6967], ["O", 0.9649, 0.8866, 0.8107], ["Zn", 0.6565, 0.956, 0.7903], ["Zn", 0.9379, 0.1389, 0.6905], ["O", 0.9928, 0.619, 0.845], ["Zn", 0.9934, 0.6716, 0.9453], ["O", 0.8484, 0.2361, 0.7048], ["Zn", 0.0538, 0.7963, 0.8268], ["Zn", 0.292, 0.0215, 0.8495], ["O", 0.728, 0.2963, 0.8479], ["O", 0.1872, 0.4846, 0.6575], ["O", 0.9569, 0.6613, 0.9049], ["O", 0.833, 0.1588, 0.6111], ["O", 0.288, 0.6272, 0.712], ["Zn", 0.3934, 0.9457, 0.7923], ["Zn", 0.0088, 0.1708, 0.7774], ["O", 0.7855, 0.3907, 0.7516], ["Ti", 0.6321, 0.6174, 0.8474], ["O", 0.2421, 0.7224, 0.9044], ["Zn", 0.1617, 0.6511, 0.6372], ["O", 0.4546, 0.6739, 0.9094], ["O", 0.9397, 0.4339, 0.8084], ["Zn", 0.3188, 0.9732, 0.631], ["O", 0.4788, 0.3209, 0.7269], ["Ti", 0.662, 0.6525, 0.6385], ["O", 0.9884, 0.0102, 0.9604], ["O", 0.9681, 0.2945, 0.7579], ["Zn", 0.6775, 0.5194, 0.948], ["Zn", 0.6031, 0.3208, 0.8769], ["O", 0.3217, 0.8214, 0.659], ["O", 0.443, 0.8043, 0.7843], ["O", 0.6618, 0.3334, 0.6121], ["Ti", 0.8849, 0.6575, 0.6887], ["O", 0.2459, 0.5374, 0.8092], ["O", 0.1757, 0.8213, 0.96], ["O", 0.8456, 0.6829, 0.9644], ["O", 0.8495, 0.1691, 0.9623], ["O", 0.841, 0.7854, 0.6612], ["O", 0.39, 0.0868, 0.7674], ["O", 0.1892, 0.3401, 0.6127], ["O", 0.6992, 0.0514, 0.7563], ["O", 0.469, 0.641, 0.8513], ["Zn", 0.2322, 0.9028, 0.6859], ["Ti", 0.4227, 0.1085, 0.7313], ["Zn", 0.6791, 0.4613, 0.7305], ["O", 0.9842, 0.047, 0.8616], ["O", 0.5058, 0.5171, 0.6129], ["Ti", 0.8574, 0.9248, 0.8304], ["O", 0.0557, 0.7502, 0.7047], ["O", 0.4955, 0.6527, 0.6546], ["Ti", 0.799, 0.2338, 0.7414], ["O", 0.5042, 0.5145, 0.9626], ["Zn", 0.5654, 0.9534, 0.7267], ["Zn", 0.1107, 0.081, 0.7237], ["Zn", 0.9734, 0.4784, 0.7692], ["O", 0.0192, 0.2271, 0.9086], ["O", 0.9123, 0.1137, 0.8119], ["Zn", 0.866, 0.2484, 0.8313], ["Zn", 0.4519, 0.7165, 0.8175], ["Ti", 0.105, 0.5151, 0.8318], ["O", 0.8241, 0.68, 0.6124], ["O", 0.8032, 0.2941, 0.6539], ["O", 0.54, 0.0356, 0.96], ["O", 0.1593, 0.1557, 0.7619], ["Zn", 0.3777, 0.2706, 0.6898], ["Zn", 0.8513, 0.0076, 0.6293], ["Zn", 0.169, 0.1554, 0.6371], ["Zn", 0.1045, 0.2097, 0.8399], ["O", 0.3694, 0.1746, 0.9617], ["O", 0.1459, 0.8127, 0.6124], ["Ti", 0.5227, 0.19, 0.9464], ["O", 0.6745, 0.5438, 0.8195], ["O", 0.5601, 0.2402, 0.9123], ["Zn", 0.3024, 0.6205, 0.7663], ["Ti", 0.888, 0.0851, 0.888], ["O", 0.9788, 0.6557, 0.6535], ["Ti", 0.3296, 0.4832, 0.6369], ["O", 0.3352, 0.1533, 0.6154], ["O", 0.6684, 0.5132, 0.6534], ["O", 0.2279, 0.6604, 0.8562], ["O", 0.2707, 0.0754, 0.7078], ["O", 0.1478, 0.3093, 0.9632], ["Zn", 0.4221, 0.7455, 0.6849], ["Ti", 0.7071, 0.2802, 0.6853], ["Zn", 0.8315, 0.8396, 0.9446], ["O", 0.3436, 0.3393, 0.6552], ["Zn", 0.5044, 0.3212, 0.6358], ["O", 0.2398, 0.943, 0.8128], ["Zn", 0.685, 0.0064, 0.9454], ["O", 0.6081, 0.8626, 0.6991], ["O", 0.7581, 0.6573, 0.7145], ["Ti", 0.5946, 0.0853, 0.8511], ["O", 0.2097, 0.29, 0.7084], ["O", 0.0357, 0.5307, 0.9597], ["O", 0.0, 0.4865, 0.6147], ["O", 0.3708, 0.9169, 0.7222], ["O", 0.5341, 0.2297, 0.6698], ["O", 0.7924, 0.7778, 0.8593], ["Zn", 0.9963, 0.3212, 0.6349], ["Ti", 0.5169, 0.6649, 0.943], ["Zn", 0.6715, 0.1689, 0.626], ["O", 0.6669, 0.353, 0.963], ["O", 0.4694, 0.1448, 0.8589], ["O", 0.7678, 0.0999, 0.8647], ["O", 0.799, 0.4632, 0.6958], ["O", 0.1423, 0.6417, 0.7621], ["O", 0.5022, 0.9946, 0.6148], ["Ti", 0.997, 0.8226, 0.6361], ["O", 0.4898, 0.9029, 0.8691], ["Ti", 0.104, 0.712, 0.8802], ["O", 0.0605, 0.3546, 0.849], ["Zn", 0.1924, 0.7226, 0.7268], ["Zn", 0.7535, 0.8261, 0.7076], ["Ti", 0.0054, 0.1791, 0.9454], ["Zn", 0.3224, 0.3462, 0.7423], ["Zn", 0.3147, 0.404, 0.8001], ["O", 0.9232, 0.9968, 0.7138], ["O", 0.1489, 0.963, 0.6552], ["O", 0.6358, 0.505, 0.8743], ["Zn", 0.2328, 0.0895, 0.7909], ["Zn", 0.7989, 0.4741, 0.8276], ["O", 0.3259, 0.6478, 0.6133], ["O", 0.6804, 0.8342, 0.8152], ["O", 0.6752, 0.8402, 0.6159], ["O", 0.6898, 0.6695, 0.9242], ["Ti", 0.3904, 0.7257, 0.8789], ["O", 0.7968, 0.9755, 0.9175], ["O", 0.2566, 0.2372, 0.8184], ["O", 0.5754, 0.0413, 0.8158], ["O", 0.6564, 0.8288, 0.9629], ["Zn", 0.4864, 0.8137, 0.6301], ["O", 0.607, 0.1669, 0.7192]]}, "structure_after_r2scan": {"lattice_angstrom": [[9.567, 5.524, 0.0], [-9.567, 5.524, 0.0], [0.0, 0.0, 48.741]], "sites_fractional": [["Ga", 0.9988, 0.496, 0.5768], ["Ga", 0.1603, 0.8263, 0.575], ["Ga", 0.9991, 0.9949, 0.5752], ["Ga", 0.1676, 0.3316, 0.5753], ["Ga", 0.3289, 0.6603, 0.5754], ["Ga", 0.3309, 0.1629, 0.5775], ["Ga", 0.4981, 0.4997, 0.5753], ["Ga", 0.6671, 0.8322, 0.5769], ["Ga", 0.4977, 0.9968, 0.5759], ["Ga", 0.6634, 0.3336, 0.5746], ["Ga", 0.8295, 0.6666, 0.5749], ["Ga", 0.833, 0.1646, 0.5739], ["N", 0.1637, 0.6619, 0.5624], ["N", 0.3306, 0.9961, 0.5633], ["N", 0.1657, 0.163, 0.563], ["N", 0.3322, 0.4976, 0.5618], ["N", 0.4988, 0.8305, 0.5635], ["N", 0.4949, 0.3306, 0.5627], ["N", 0.6634, 0.6664, 0.5622], ["N", 0.8324, 0.9962, 0.5624], ["N", 0.6635, 0.1646, 0.5625], ["N", 0.8332, 0.4998, 0.563], ["N", 0.9974, 0.8298, 0.5615], ["N", 0.0005, 0.3319, 0.5623], ["Ga", 0.1661, 0.6658, 0.5225], ["Ga", 0.3331, 0.9999, 0.5229], ["Ga", 0.1669, 0.1663, 0.5228], ["Ga", 0.3333, 0.4998, 0.5222], ["Ga", 0.5002, 0.833, 0.5229], ["Ga", 0.4987, 0.3328, 0.5226], ["Ga", 0.6661, 0.667, 0.5224], ["Ga", 0.8331, 0.9989, 0.5224], ["Ga", 0.6659, 0.1662, 0.5224], ["Ga", 0.834, 0.5004, 0.5227], ["Ga", 0.9997, 0.833, 0.522], ["Ga", 0.0007, 0.3339, 0.5224], ["N", 0.0, 0.5, 0.5092], ["N", 0.1667, 0.8333, 0.5092], ["N", 0.0, 0.0, 0.5092], ["N", 0.1667, 0.3333, 0.5092], ["N", 0.3333, 0.6667, 0.5092], ["N", 0.3333, 0.1667, 0.5092], ["N", 0.5, 0.5, 0.5092], ["N", 0.6667, 0.8333, 0.5092], ["N", 0.5, 0.0, 0.5092], ["N", 0.6667, 0.3333, 0.5092], ["N", 0.8333, 0.6667, 0.5092], ["N", 0.8333, 0.1667, 0.5092], ["Ga", 0.0, 0.5, 0.4691], ["Ga", 0.1667, 0.8333, 0.4691], ["Ga", 0.0, 0.0, 0.4691], ["Ga", 0.1667, 0.3333, 0.4691], ["Ga", 0.3333, 0.6667, 0.4691], ["Ga", 0.3333, 0.1667, 0.4691], ["Ga", 0.5, 0.5, 0.4691], ["Ga", 0.6667, 0.8333, 0.4691], ["Ga", 0.5, 0.0, 0.4691], ["Ga", 0.6667, 0.3333, 0.4691], ["Ga", 0.8333, 0.6667, 0.4691], ["Ga", 0.8333, 0.1667, 0.4691], ["N", 0.1667, 0.6667, 0.4559], ["N", 0.3333, 1.0, 0.4559], ["N", 0.1667, 0.1667, 0.4559], ["N", 0.3333, 0.5, 0.4559], ["N", 0.5, 0.8333, 0.4559], ["N", 0.5, 0.3333, 0.4559], ["N", 0.6667, 0.6667, 0.4559], ["N", 0.8333, 1.0, 0.4559], ["N", 0.6667, 0.1667, 0.4559], ["N", 0.8333, 0.5, 0.4559], ["N", 0.0, 0.8333, 0.4559], ["N", 1.0, 0.3333, 0.4559], ["Ga", 0.1667, 0.6667, 0.4158], ["Ga", 0.3333, 1.0, 0.4158], ["Ga", 0.1667, 0.1667, 0.4158], ["Ga", 0.3333, 0.5, 0.4158], ["Ga", 0.5, 0.8333, 0.4158], ["Ga", 0.5, 0.3333, 0.4158], ["Ga", 0.6667, 0.6667, 0.4158], ["Ga", 0.8333, 1.0, 0.4158], ["Ga", 0.6667, 0.1667, 0.4158], ["Ga", 0.8333, 0.5, 0.4158], ["Ga", 0.0, 0.8333, 0.4158], ["Ga", 1.0, 0.3333, 0.4158], ["N", 0.0, 0.5, 0.4027], ["N", 0.1667, 0.8333, 0.4027], ["N", 0.0, 0.0, 0.4027], ["N", 0.1667, 0.3333, 0.4027], ["N", 0.3333, 0.6667, 0.4027], ["N", 0.3333, 0.1667, 0.4027], ["N", 0.5, 0.5, 0.4027], ["N", 0.6667, 0.8333, 0.4027], ["N", 0.5, 0.0, 0.4027], ["N", 0.6667, 0.3333, 0.4027], ["N", 0.8333, 0.6667, 0.4027], ["N", 0.8333, 0.1667, 0.4027], ["Ga", 0.0, 0.5, 0.3625], ["Ga", 0.1667, 0.8333, 0.3625], ["Ga", 0.0, 0.0, 0.3625], ["Ga", 0.1667, 0.3333, 0.3625], ["Ga", 0.3333, 0.6667, 0.3625], ["Ga", 0.3333, 0.1667, 0.3625], ["Ga", 0.5, 0.5, 0.3625], ["Ga", 0.6667, 0.8333, 0.3625], ["Ga", 0.5, 0.0, 0.3625], ["Ga", 0.6667, 0.3333, 0.3625], ["Ga", 0.8333, 0.6667, 0.3625], ["Ga", 0.8333, 0.1667, 0.3625], ["N", 0.1667, 0.6667, 0.3494], ["N", 0.3333, 1.0, 0.3494], ["N", 0.1667, 0.1667, 0.3494], ["N", 0.3333, 0.5, 0.3494], ["N", 0.5, 0.8333, 0.3494], ["N", 0.5, 0.3333, 0.3494], ["N", 0.6667, 0.6667, 0.3494], ["N", 0.8333, 1.0, 0.3494], ["N", 0.6667, 0.1667, 0.3494], ["N", 0.8333, 0.5, 0.3494], ["N", 0.0, 0.8333, 0.3494], ["N", 1.0, 0.3333, 0.3494], ["H", 0.3333, 1.0, 0.3284], ["H", 0.1667, 0.1667, 0.3284], ["H", 0.3333, 0.5, 0.3284], ["H", 0.5, 0.8333, 0.3284], ["H", 0.6667, 0.6667, 0.3284], ["H", 0.6667, 0.1667, 0.3284], ["H", 0.8333, 0.5, 0.3284], ["H", 0.0, 0.8333, 0.3284], ["H", 1.0, 0.3333, 0.3284], ["Ga", 0.0067, 0.5055, 0.9972], ["Ga", 0.1697, 0.8344, 0.9975], ["Ga", 0.002, 0.0024, 0.9989], ["Ga", 0.1668, 0.3343, 0.0002], ["Ga", 0.3366, 0.6685, 0.0008], ["Ga", 0.3356, 0.1685, 0.999], ["Ga", 0.4977, 0.5001, 0.0011], ["Ga", 0.666, 0.8342, 0.002], ["Ga", 0.5025, 0.0037, 0.9996], ["Ga", 0.6705, 0.3405, 0.0012], ["Ga", 0.8378, 0.6718, 0.0022], ["Ga", 0.8362, 0.1718, 0.0009], ["N", 0.171, 0.6697, 0.013], ["N", 0.3354, 0.0012, 0.0123], ["N", 0.1688, 0.1673, 0.0125], ["N", 0.3322, 0.4999, 0.0135], ["N", 0.5015, 0.8381, 0.0135], ["N", 0.5008, 0.3358, 0.0136], ["N", 0.6667, 0.6677, 0.0138], ["N", 0.8347, 0.002, 0.0131], ["N", 0.6688, 0.1712, 0.013], ["N", 0.8393, 0.504, 0.013], ["N", 0.0058, 0.8396, 0.0129], ["N", 0.0019, 0.3381, 0.013], ["Ga", 0.1667, 0.667, 0.0526], ["Ga", 0.333, 0.9996, 0.0525], ["Ga", 0.1671, 0.1665, 0.0528], ["Ga", 0.3327, 0.4998, 0.0534], ["Ga", 0.4996, 0.8342, 0.0535], ["Ga", 0.4996, 0.3332, 0.0533], ["Ga", 0.6666, 0.6665, 0.0537], ["Ga", 0.8342, 0.0005, 0.0532], ["Ga", 0.6667, 0.167, 0.0532], ["Ga", 0.835, 0.5003, 0.0531], ["Ga", 0.002, 0.8351, 0.0529], ["Ga", 0.0005, 0.335, 0.0529], ["N", 0.0, 0.5, 0.0664], ["N", 0.1667, 0.8333, 0.0664], ["N", 0.0, 0.0, 0.0664], ["N", 0.1667, 0.3333, 0.0664], ["N", 0.3333, 0.6667, 0.0664], ["N", 0.3333, 0.1667, 0.0664], ["N", 0.5, 0.5, 0.0664], ["N", 0.6667, 0.8333, 0.0664], ["N", 0.5, 0.0, 0.0664], ["N", 0.6667, 0.3333, 0.0664], ["N", 0.8333, 0.6667, 0.0664], ["N", 0.8333, 0.1667, 0.0664], ["Ga", 0.0, 0.5, 0.1066], ["Ga", 0.1667, 0.8333, 0.1066], ["Ga", 0.0, 0.0, 0.1066], ["Ga", 0.1667, 0.3333, 0.1066], ["Ga", 0.3333, 0.6667, 0.1066], ["Ga", 0.3333, 0.1667, 0.1066], ["Ga", 0.5, 0.5, 0.1066], ["Ga", 0.6667, 0.8333, 0.1066], ["Ga", 0.5, 0.0, 0.1066], ["Ga", 0.6667, 0.3333, 0.1066], ["Ga", 0.8333, 0.6667, 0.1066], ["Ga", 0.8333, 0.1667, 0.1066], ["N", 0.1667, 0.6667, 0.1197], ["N", 0.3333, 1.0, 0.1197], ["N", 0.1667, 0.1667, 0.1197], ["N", 0.3333, 0.5, 0.1197], ["N", 0.5, 0.8333, 0.1197], ["N", 0.5, 0.3333, 0.1197], ["N", 0.6667, 0.6667, 0.1197], ["N", 0.8333, 1.0, 0.1197], ["N", 0.6667, 0.1667, 0.1197], ["N", 0.8333, 0.5, 0.1197], ["N", 0.0, 0.8333, 0.1197], ["N", 1.0, 0.3333, 0.1197], ["Ga", 0.1667, 0.6667, 0.1599], ["Ga", 0.3333, 1.0, 0.1599], ["Ga", 0.1667, 0.1667, 0.1599], ["Ga", 0.3333, 0.5, 0.1599], ["Ga", 0.5, 0.8333, 0.1599], ["Ga", 0.5, 0.3333, 0.1599], ["Ga", 0.6667, 0.6667, 0.1599], ["Ga", 0.8333, 1.0, 0.1599], ["Ga", 0.6667, 0.1667, 0.1599], ["Ga", 0.8333, 0.5, 0.1599], ["Ga", 0.0, 0.8333, 0.1599], ["Ga", 1.0, 0.3333, 0.1599], ["N", 0.0, 0.5, 0.173], ["N", 0.1667, 0.8333, 0.173], ["N", 0.0, 0.0, 0.173], ["N", 0.1667, 0.3333, 0.173], ["N", 0.3333, 0.6667, 0.173], ["N", 0.3333, 0.1667, 0.173], ["N", 0.5, 0.5, 0.173], ["N", 0.6667, 0.8333, 0.173], ["N", 0.5, 0.0, 0.173], ["N", 0.6667, 0.3333, 0.173], ["N", 0.8333, 0.6667, 0.173], ["N", 0.8333, 0.1667, 0.173], ["Ga", 0.0, 0.5, 0.2131], ["Ga", 0.1667, 0.8333, 0.2131], ["Ga", 0.0, 0.0, 0.2131], ["Ga", 0.1667, 0.3333, 0.2131], ["Ga", 0.3333, 0.6667, 0.2131], ["Ga", 0.3333, 0.1667, 0.2131], ["Ga", 0.5, 0.5, 0.2131], ["Ga", 0.6667, 0.8333, 0.2131], ["Ga", 0.5, 0.0, 0.2131], ["Ga", 0.6667, 0.3333, 0.2131], ["Ga", 0.8333, 0.6667, 0.2131], ["Ga", 0.8333, 0.1667, 0.2131], ["N", 0.1667, 0.6667, 0.2263], ["N", 0.3333, 1.0, 0.2263], ["N", 0.1667, 0.1667, 0.2263], ["N", 0.3333, 0.5, 0.2263], ["N", 0.5, 0.8333, 0.2263], ["N", 0.5, 0.3333, 0.2263], ["N", 0.6667, 0.6667, 0.2263], ["N", 0.8333, 1.0, 0.2263], ["N", 0.6667, 0.1667, 0.2263], ["N", 0.8333, 0.5, 0.2263], ["N", 0.0, 0.8333, 0.2263], ["N", 1.0, 0.3333, 0.2263], ["H", 0.3333, 1.0, 0.2472], ["H", 0.1667, 0.1667, 0.2472], ["H", 0.3333, 0.5, 0.2472], ["H", 0.5, 0.8333, 0.2472], ["H", 0.6667, 0.6667, 0.2472], ["H", 0.6667, 0.1667, 0.2472], ["H", 0.8333, 0.5, 0.2472], ["H", 0.0, 0.8333, 0.2472], ["H", 1.0, 0.3333, 0.2472], ["Zn", 0.8256, 0.4794, 0.6335], ["O", 0.996, 0.9779, 0.6133], ["Zn", 0.216, 0.682, 0.9447], ["O", 0.988, 0.1546, 0.6543], ["O", 0.1158, 0.8647, 0.8688], ["Zn", 0.7773, 0.6617, 0.8924], ["O", 0.3355, 0.4778, 0.7659], ["O", 0.3644, 0.6705, 0.9629], ["Zn", 0.1832, 0.4465, 0.6969], ["O", 0.932, 0.8676, 0.8113], ["Zn", 0.6246, 0.9408, 0.7908], ["Zn", 0.9463, 0.155, 0.693], ["O", 0.9659, 0.6065, 0.8457], ["Zn", 0.9827, 0.6671, 0.9453], ["O", 0.8221, 0.2235, 0.7059], ["Zn", 0.0277, 0.7845, 0.8278], ["Zn", 0.2627, 0.0124, 0.8501], ["O", 0.7002, 0.2849, 0.8487], ["O", 0.1806, 0.4845, 0.657], ["O", 0.935, 0.6484, 0.9056], ["O", 0.8285, 0.1585, 0.6115], ["O", 0.2607, 0.6251, 0.7106], ["Zn", 0.3689, 0.9393, 0.7934], ["Zn", 0.9767, 0.152, 0.7772], ["O", 0.7542, 0.378, 0.7523], ["Ti", 0.5996, 0.6006, 0.8491], ["O", 0.2218, 0.7146, 0.9053], ["Zn", 0.1551, 0.6503, 0.637], ["O", 0.4422, 0.6741, 0.9099], ["O", 0.9086, 0.4205, 0.8091], ["Zn", 0.3133, 0.9722, 0.6318], ["O", 0.4497, 0.3142, 0.727], ["Ti", 0.6578, 0.6527, 0.6385], ["O", 0.981, 0.0082, 0.9603], ["O", 0.9338, 0.2787, 0.7597], ["Zn", 0.6684, 0.5173, 0.9482], ["Zn", 0.5773, 0.3098, 0.8774], ["O", 0.309, 0.8205, 0.659], ["O", 0.4097, 0.7913, 0.7861], ["O", 0.6572, 0.3331, 0.6125], ["Ti", 0.8603, 0.6497, 0.6883], ["O", 0.2162, 0.5249, 0.8103], ["O", 0.1649, 0.8176, 0.9603], ["O", 0.8365, 0.6812, 0.9645], ["O", 0.8423, 0.1652, 0.9626], ["O", 0.8306, 0.7847, 0.6611], ["O", 0.3673, 0.0809, 0.7684], ["O", 0.1845, 0.3385, 0.613], ["O", 0.6636, 0.038, 0.7572], ["O", 0.4392, 0.6269, 0.8525], ["Zn", 0.2144, 0.8961, 0.6867], ["Ti", 0.3988, 0.103, 0.7322], ["Zn", 0.654, 0.4529, 0.7303], ["O", 0.9536, 0.0313, 0.8617], ["O", 0.5014, 0.5119, 0.6133], ["Ti", 0.8254, 0.9071, 0.8309], ["O", 0.0306, 0.7477, 0.7048], ["O", 0.488, 0.6513, 0.6544], ["Ti", 0.7677, 0.2203, 0.7425], ["O", 0.4968, 0.5127, 0.963], ["Zn", 0.5348, 0.9428, 0.7267], ["Zn", 0.0836, 0.0575, 0.7242], ["Zn", 0.9408, 0.4655, 0.77], ["O", 0.003, 0.2198, 0.9088], ["O", 0.8819, 0.0978, 0.8123], ["Zn", 0.8325, 0.2319, 0.8309], ["Zn", 0.4239, 0.705, 0.8189], ["Ti", 0.0732, 0.4988, 0.8328], ["O", 0.8177, 0.6818, 0.6124], ["O", 0.7945, 0.2936, 0.6546], ["O", 0.5326, 0.033, 0.9609], ["O", 0.129, 0.1387, 0.762], ["Zn", 0.37, 0.2629, 0.6891], ["Zn", 0.8465, 0.0074, 0.6302], ["Zn", 0.1602, 0.1538, 0.6373], ["Zn", 0.0706, 0.1936, 0.8392], ["O", 0.3618, 0.1728, 0.9618], ["O", 0.1393, 0.8106, 0.6127], ["Ti", 0.515, 0.1854, 0.9466], ["O", 0.6424, 0.5275, 0.8212], ["O", 0.5498, 0.2233, 0.9122], ["Zn", 0.2679, 0.6078, 0.7683], ["Ti", 0.8666, 0.0799, 0.8881], ["O", 0.9672, 0.6519, 0.6536], ["Ti", 0.3241, 0.4828, 0.6375], ["O", 0.3294, 0.1516, 0.6159], ["O", 0.6666, 0.516, 0.6544], ["O", 0.1964, 0.6384, 0.8581], ["O", 0.2498, 0.073, 0.7079], ["O", 0.1419, 0.309, 0.9628], ["Zn", 0.4018, 0.7396, 0.6844], ["Ti", 0.6941, 0.2745, 0.6858], ["Zn", 0.8225, 0.8378, 0.9443], ["O", 0.3364, 0.3392, 0.6562], ["Zn", 0.4983, 0.3224, 0.6357], ["O", 0.2119, 0.9328, 0.8135], ["Zn", 0.6758, 0.0036, 0.9455], ["O", 0.5831, 0.8543, 0.6998], ["O", 0.733, 0.6493, 0.7135], ["Ti", 0.5658, 0.0755, 0.8521], ["O", 0.1597, 0.2761, 0.7085], ["O", 0.0273, 0.5283, 0.96], ["O", 0.9958, 0.4848, 0.6149], ["O", 0.3411, 0.91, 0.7231], ["O", 0.5207, 0.2263, 0.6697], ["O", 0.7623, 0.7623, 0.8597], ["Zn", 0.9929, 0.319, 0.6349], ["Ti", 0.5087, 0.6629, 0.943], ["Zn", 0.6668, 0.1678, 0.6264], ["O", 0.6595, 0.3505, 0.9628], ["O", 0.4401, 0.1354, 0.8595], ["O", 0.7384, 0.0891, 0.8661], ["O", 0.7805, 0.4556, 0.6969], ["O", 0.1093, 0.6282, 0.7619], ["O", 0.4981, 0.9933, 0.6153], ["Ti", 0.99, 0.8196, 0.6364], ["O", 0.4577, 0.8894, 0.8685], ["Ti", 0.0807, 0.699, 0.8807], ["O", 0.0252, 0.3362, 0.8495], ["Zn", 0.1618, 0.7126, 0.7271], ["Zn", 0.7327, 0.8228, 0.7076], ["Ti", 0.9982, 0.1771, 0.9454], ["Zn", 0.2828, 0.3296, 0.7411], ["Zn", 0.2791, 0.3885, 0.7996], ["O", 0.899, 0.9916, 0.7149], ["O", 0.1391, 0.9595, 0.6554], ["O", 0.6059, 0.4928, 0.8766], ["Zn", 0.2083, 0.0798, 0.7911], ["Zn", 0.7697, 0.461, 0.8281], ["O", 0.3219, 0.6475, 0.6133], ["O", 0.6479, 0.8195, 0.816], ["O", 0.6708, 0.8394, 0.6161], ["O", 0.6777, 0.6669, 0.9244], ["Ti", 0.3647, 0.7142, 0.8799], ["O", 0.782, 0.968, 0.9175], ["O", 0.2262, 0.2244, 0.8186], ["O", 0.5505, 0.0329, 0.8167], ["O", 0.648, 0.8263, 0.9633], ["Zn", 0.4833, 0.8127, 0.6299], ["O", 0.5798, 0.1585, 0.7194]]}, "definitions": "The barrier for holes is the channel's valence edge less the insulator's, and that for electrons is the insulator's conduction edge less the channel's. By our own rule, the glass's valence edge passes over one filled level for every 20 anions, which in oxides usually puts it 0.2 to 0.7 eV under the highest, and with nitrogen can put it further. Its conduction edge passes over up to as many empty levels that are spread over fewer than ten atoms.", "run_times": ["r²SCAN and HSE06 on the channel's crystal (4 atoms): 11 s on 16 vCPUs (Intel Xeon).", "melt, quench and vibrations of the glass with PET-MAD, 6 runs (124 atoms): 2,600 to 3,142 s each on 4 vCPUs (AMD EPYC).", "r²SCAN relaxation of the glass in the DFT code, 6 runs (124 atoms): 195 to 1,601 s each on 16 vCPUs (AMD EPYC, Intel Xeon).", "levels of the glass in the DFT code, once with HSE06 and twice with dielectric-dependent PBE0, 6 runs (124 atoms): 443 to 730 s each on 16 vCPUs (AMD EPYC, Intel Xeon).", "melt and quench of the insulator on the channel with PET-MAD, 10 runs (308 atoms): 1,702 to 4,162 s each on 16 vCPUs (AMD EPYC).", "r²SCAN relaxation of the stack in the DFT code, 10 runs (398 atoms): 483 to 1,217 s each on 16 vCPUs (AMD EPYC, Intel Xeon)."]}